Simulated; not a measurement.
{"formula": "CuZn", "space_group": "Pm-3m", "property": "the elastic constants, and the bulk, shear and Young's moduli", "method": {"name": "small strains, starting from the crystal as relaxed in AM05", "program": "VASP 6.6.1", "run_in": "AM05", "as_run": ["VASP strained the relaxed crystal, in AM05."], "in_general": "The cell is strained slightly along each independent direction, its atoms are relaxed, and the elastic constants are read from the stresses, in the ground state's own method and magnetic order. The moduli are Hill's means for a dense polycrystal at 0 K. They say how a perfect crystal gives at first, and nothing of when it yields or breaks. Our DFT code, VASP or ABINIT gives the forces and stresses, and our own scripts fit the constants to them. Outside our DFT code they also relax the atoms, and they correct VASP's stress for its cutoff."}, "notes": ["VASP strained the relaxed crystal, in AM05."], "caution": "Some of these results are doubtful; see the notes after them.", "values": {"bulk_modulus_in_GPa": 136, "shear_modulus_in_GPa": 39, "Young's_modulus_in_GPa": 106}, "structure": {"cell": {"a": 2.908}, "sites": [["Cu", "1a", 0, 0, 0], ["Zn", "1b", 0.5, 0.5, 0.5]], "relaxed_in": "AM05", "starting_structure": "a measured one from the Crystallography Open Database"}, "notes_on_the_results": {"notes": ["Elastic constants in GPa (atoms relaxed under strains of about 2%): C₁₁ = 145, C₁₂ = 131, C₄₄ = 99.4.", "A polycrystal, by Hill's mean: bulk modulus 136 GPa, shear modulus 38.8 GPa, Young's modulus 106 GPa, Poisson's ratio 0.37. The crystal is so anisotropic that the mean is only a rough guide, since Reuss's and Voigt's bounds put the shear modulus between 15.2 and 62.3 GPa."]}, "run_times": {"this_calculation": ["The learned potential PET-OMat, finite-difference Hessian to precondition DFT's relaxation, 2 runs (2 atoms): 1 s each on 4 vCPUs (Intel Xeon).", "VASP, AM05 relaxation in a fixed cell for the elastic constants, 2 runs (2 atoms, 28×28×28 k-mesh, 1 step): 3.0 to 3.2 min each on 16 vCPUs (AMD EPYC).", "Together these used 99 vCPU-minutes."]}}